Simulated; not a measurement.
{"formula": "BiOBr", "space_group": "P4/nmm", "property": "the phonon spectrum, its stability, and the vibrational entropy and zero-point energy", "method": {"name": "harmonic phonons, starting from the crystal as relaxed in r²SCAN+rVV10", "program": "dft", "settings": {"functional": "PBEsol"}, "run_in": "PBEsol", "as_run": ["The crystal was first relaxed again in that method, from 20.89 to 21.11 Å³ per atom. That method has no dispersion forces, so the low modes that move whole layers, chains or molecules are unsure.", "The LO–TO splitting is from Born charges and ε∞ found by perturbation theory with PBEsol."], "by_quantity": ["standard entropy: PBEsol, harmonic, at 298 K, on the crystal relaxed again in that", "heat capacity: PBEsol, harmonic, at constant volume, at 298 K, on the crystal relaxed again in that", "highest phonon at Γ without LO–TO splitting: PBEsol, harmonic, on the crystal relaxed again in that"], "in_general": "Force constants come from frozen waves, after relaxing the crystal again if the functional is another, and the LO–TO splitting from Born charges. Anharmonicity is left out, so a structure that heat keeps stable can have imaginary modes. Soft modes depend strongly on the cell, and therefore on the functional. Nine in ten simple crystals' entropies lie within 6% of measured ones (76 tests; CRC Handbook; Robie and Hemingway, 1995). The DFT code gives the forces and Born charges. Our own scripts find the force constants and frequencies at the calculated wavevectors. phonopy interpolates between them, and the scripts sum over its modes."}, "notes": ["Dispersion: every mode's frequency in cm⁻¹ along three lines from Γ, in the reciprocal axes of the conventional cell, up to the wave that doubles the primitive cell. A point with * is interpolated. At ζ = 0 the modes have the field of a long wave along that line."], "caution": "Some of these results are doubtful; see the notes after them.", "structure": {"origin_choice": 2, "cell": {"a": 3.919, "c": 8.161}, "sites": [["Bi", "2c", 0.25, 0.25, 0.1525], ["O", "2a", 0.75, 0.25, 0], ["Br", "2c", 0.25, 0.25, 0.6576]], "relaxed_in": "r²SCAN+rVV10", "starting_structure": "a measured one from the Crystallography Open Database"}, "values": {"has_no_imaginary_phonon_by_PBEsol": true, "lowest_optical_phonon_at_Γ_(negative_if_imaginary)_by_PBEsol_in_cm⁻¹": 65, "highest_phonon_at_Γ_without_the_LO_shift_by_PBEsol_in_cm⁻¹": 461, "lowest_phonon_among_the_waves_that_double_the_cell_(negative_if_imaginary)_by_PBEsol_in_cm⁻¹": 16, "most_imaginary_phonon_(negative_or_0_if_there_is_none)_by_PBEsol_in_cm⁻¹": 0, "top_of_the_phonon_spectrum_by_PBEsol_in_cm⁻¹": 508, "mean_phonon_frequency_by_PBEsol_in_cm⁻¹": 187, "ratio_of_the_lowest_phonon_gap's_upper_edge_to_its_lower_(1_if_there_is_no_gap)_by_PBEsol": 1.57, "zero-point_energy_by_PBEsol_in_meV_per_atom": 34.8, "vibrational_entropy_at_298_K_by_PBEsol_in_J/(K·mol_of_atoms)": 35.9, "harmonic_heat_capacity_at_298_K_by_PBEsol_in_J/(K·mol_of_atoms)": 22.7}, "notes_on_the_results": {"notes": ["Harmonic phonons with PBEsol, by frozen waves at 12 distinct wavevectors, interpolated by phonopy from a superlattice that is at least 15 Å across. The crystal was first relaxed again in that method, from 20.89 to 21.11 Å³ per atom. That method has no dispersion forces, so the low modes that move whole layers, chains or molecules are unsure. The LO–TO splitting is from Born charges and ε∞ found by perturbation theory with PBEsol.", "Structure in PBEsol: {\"group\": \"P4/nmm\", \"origin\": 2, \"cell\": {\"a\": 3.905, \"c\": 8.307}, \"sites\": [[\"Bi\", \"2c\", 0.25, 0.25, 0.1509], [\"O\", \"2a\", 0.75, 0.25, 0], [\"Br\", \"2c\", 0.25, 0.25, 0.663]]} Neighbours: Bi has 4 O at 2.32 Å and 4 Br at 3.16 Å [BiO₄Br₄ square antiprism]. O has 4 Bi at 2.32 Å. Br has 4 Bi at 3.16 Å. The shortest Bi–Bi distance is 3.73 Å.", "Stability: no mode is imaginary at the wavevectors that were calculated, and the interpolation finds none between them, though it can miss a weak instability to a uniform strain.", "At Γ the optical modes are at 65 (×2), 69 (×2), 82 (×2), 103, 105, 161, 276 (×2), 377, 428 (×2) and 461 cm⁻¹. That is without the field of a longitudinal wave, with which the highest is 508 cm⁻¹. No mode elsewhere is higher.", "On the zone's boundary, where a wave doubles the cell, the lowest mode at each point is 16 cm⁻¹ at Z, 62 cm⁻¹ at R, 62 cm⁻¹ at X, 72 cm⁻¹ at M and 73 cm⁻¹ at A. The softest has 79% of its kinetic energy on Bi and 16% on Br, and moves the atoms mostly perpendicular to c. Bi moves furthest.", "Branches, with each element's share of their kinetic energy: 12 from 0 to 161 cm⁻¹ (50% Br, 49% Bi); 6 from 252 to 508 cm⁻¹ (98% O). The gap between them is 91 cm⁻¹ wide, and the frequency of its upper edge is 1.57 times that of its lower edge.", "The mean frequency is 187 cm⁻¹. By element it is 96 for Bi, 371 for O and 94 for Br. At 298 K the root-mean-square displacement along one axis, averaged over all directions, is 0.099 Å for Bi, 0.098 Å for O and 0.120 Å for Br.", "The zero-point energy is 34.8 meV per atom, and the vibrational free energy, with it, is −26 meV per atom at 298 K, −167 at 600 K and −413 at 1000 K. At 298 K the entropy is 35.9 and the heat capacity at constant volume 22.7 J/(K·mol of atoms), which is 91% of 3R. These leave out anharmonicity and thermal expansion.", "Along (ζ, 0, 0), ζ = 0: 0 (×3), 65, 69 (×2), 82 (×2), 103, 105, 117, 161, 276, 377, 413, 428 (×2), 461; ζ = 1/8*: 16, 26, 39, 68, 69, 79, 84, 85, 101, 107, 120, 156, 287, 374, 412, 419, 425, 457; ζ = 1/4: 35, 45, 67, 67, 75, 87, 87, 90, 95, 123, 124, 144, 315, 368, 396, 405, 415, 447; ζ = 3/8*: 53, 56, 65, 75, 83, 89, 89, 94, 94, 116, 142, 143, 347, 363, 374, 399, 402, 430; ζ = 1/2: 62 (×2), 68 (×2), 88 (×2), 90 (×2), 103 (×2), 149 (×2), 363 (×2), 376 (×2), 411 (×2).", "Along (ζ, ζ, 0), ζ = 0: as above; ζ = 1/8*: 24, 27, 56, 69, 74, 85, 86, 86, 98, 107, 125, 152, 269, 371, 413, 415, 426, 456; ζ = 1/4: 50, 53, 75, 81, 84, 88, 91, 92, 108, 116, 121, 147, 255, 357, 371, 371, 444, 459; ζ = 3/8*: 68, 69, 83, 84, 86, 91, 97, 98, 100, 112, 142, 153, 256, 304, 332 (×2), 465, 470; ζ = 1/2: 72 (×2), 87 (×2), 92 (×2), 100 (×2), 102 (×2), 154 (×2), 260 (×2), 312 (×2), 477 (×2).", "Along (0, 0, ζ), ζ = 0: 0 (×3), 65 (×2), 69 (×2), 82 (×2), 105, 122, 161, 276 (×2), 377, 428 (×2), 508; ζ = 1/8*: 6 (×2), 7, 66 (×2), 69 (×2), 81 (×2), 103, 123, 161, 276 (×2), 377, 428 (×2), 508; ζ = 1/4*: 12 (×2), 12, 67 (×2), 69 (×2), 80 (×2), 100, 125, 161, 276 (×2), 377, 428 (×2), 508; ζ = 3/8*: 15 (×2), 16, 68 (×2), 71 (×2), 77 (×2), 98, 127, 161, 276 (×2), 377, 428 (×2), 508; ζ = 1/2: 16 (×2), 18, 69 (×2), 72 (×2), 75 (×2), 97, 128, 161, 276 (×2), 377, 428 (×2), 508."], "on_the_method": {"caveats": ["Harmonic phonons with PBEsol, by frozen waves at 12 distinct wavevectors, interpolated by phonopy from a superlattice that is at least 15 Å across. The crystal was first relaxed again in that method, from 20.89 to 21.11 Å³ per atom. That method has no dispersion forces, so the low modes that move whole layers, chains or molecules are unsure."]}}, "run_times": {"this_calculation": ["PBEsol single point, 21 runs: from 2 s (6 atoms, 64 k-points) to 24 s (12 atoms, 128 k-points) on 4 vCPUs, summing to 4.4 min.", "PBEsol single point, 18 runs (24 atoms, 64 k-points): 8 to 19 s each on 16 vCPUs, summing to 2.9 min.", "PBEsol relaxation, 2 runs (6 atoms): 13 s (294 k-points, 4 steps) and 15 s (64 k-points, 9 steps) on 4 vCPUs (AMD EPYC).", "PBEsol single point with band energies, 2 runs (6 atoms, 64 k-points): 2 s (bands at 16 k-points) and 4 s (bands at 71 k-points) on 4 vCPUs.", "PBEsol DFPT permittivity and Born charges with their ground state (6 atoms, 128 k-points, 128-point k-mesh for the field's response in a reduced basis): 73 s on 4 vCPUs (AMD EPYC).", "phonopy, phonon spectrum and thermal properties from given force constants (6 atoms): 2 s on 4 vCPUs (AMD EPYC).", "phonopy, phonon dispersion from given force constants (6 atoms): 2 s on 4 vCPUs (AMD EPYC).", "Together these used 72 vCPU-minutes."]}}